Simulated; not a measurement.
{"formula": "Pd5Cu2Ag2", "space_group": "P-1", "property": "electric field gradients and quadrupole couplings", "method": {"name": "r²SCAN", "program": "our DFT code", "known_error": "In our tests on 74 crystals, 83 quadrupole couplings of various elements lay typically 10% from the measured ones, and within 25% four times in five, though small ones can be far off."}, "notes": ["The gradients are for atoms at rest. Vzz is the tensor's principal value of largest size. A coupling is the size of eQVzz/h, for the isotope's tabulated quadrupole moment Q (Stone, IAEA, INDC(NDS)-0833, 2021). A site's number counts its element's sites in the structure's order."], "caution": "Some of these results are doubtful; see the notes after them.", "structure": {"cell": {"a": 4.735, "b": 4.773, "c": 6.199, "alpha": 74.45, "beta": 81.65, "gamma": 81.17}, "sites": [["Pd", "1a", 0, 0, 0], ["Pd", "2i", 0.2292, 0.1215, 0.55], ["Pd", "2i", 0.4468, 0.22, 0.1089], ["Cu", "2i", 0.3308, 0.6767, 0.3279], ["Ag", "2i", 0.1179, 0.5563, 0.7678]], "relaxed_in": "r²SCAN", "starting_structure": "a calculated one from the Alexandria database"}, "values": {"sites": {"Pd1": {"Vzz_1e21_V_per_m2": -1.78, "asymmetry": 0.54, "isotope": "105Pd", "quadrupole_coupling_size_MHz": 28.3, "highest_NQR_line_MHz": 8.09}, "Pd2": {"Vzz_1e21_V_per_m2": 0.73, "asymmetry": 0.4, "isotope": "105Pd", "quadrupole_coupling_size_MHz": 11.6, "highest_NQR_line_MHz": 3.39}, "Pd3": {"Vzz_1e21_V_per_m2": 0.53, "asymmetry": 0.53, "isotope": "105Pd", "quadrupole_coupling_size_MHz": 8.54, "highest_NQR_line_MHz": 2.44}, "Cu": {"Vzz_1e21_V_per_m2": -0.38, "asymmetry": 0.79, "Vzz_axis": "at 23° to its shortest bond (to Pd)", "isotope": "63Cu", "quadrupole_coupling_size_MHz": 2.0, "highest_NQR_line_MHz": 1.1}, "Ag": {"Vzz_1e21_V_per_m2": 2.1, "asymmetry": 0.63}}}, "ground_state": {"method": "r²SCAN", "program": "our DFT code", "energy_above_hull_meV_per_atom": 44, "magnetic_order": "none"}, "notes_on_the_results": {"notes": ["At Cu, a coarser mesh of k-points changes the gradient by 5%.", "By Löwdin's projections, Cu's d orbitals hold 9.80 electrons, and dxy + dx²−y² − (dxz + dyz)/2 − dz² is +0.01, with z along the axis of Vzz. These counts move charge from anions to cations, so they compare only between sites with like neighbours, and to about 0.03 electron. A positive imbalance makes Vzz more positive, but uneven p orbitals, which aren't counted, often outweigh it.", "The gradient at Pd1, Pd2 and Pd3 is what is left of large parts that cancel. In our repeats of gradients over 0.3 × 10²¹ V/m² that passed our other checks, our DFT code's and VASP's sizes differed by over a quarter at 3 of 36 sites of Pd and 12 of 55 of Pt.", "At Pd1, Pd2, Pd3 and Ag, a coarser mesh of k-points may change the gradient by up to a quarter, or by 0.04 × 10²¹ V/m² where it is small."]}, "run_times": {"this_property": ["Our DFT code, r²SCAN single point with electric field gradients, 2 runs (9 atoms): 64 s (3,060 k-points) and 96 s (1,456 k-points) on 16 vCPUs.", "Our DFT code, r²SCAN single point (9 atoms, 756 k-points): 78 s on 16 vCPUs (Intel Xeon).", "Together these used 63 vCPU-minutes."]}}